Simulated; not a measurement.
{"material": "amorphous C₆₁Si₂₅H₁₄ at 2.290 g/cm³", "nominal_atomic_percent": {"C": 61.0, "H": 14.0, "Si": 25.0}, "how_its_cells_were_made": "Learned potentials (NEPs) cooled 6 melts of about 113 atoms (starting temperature 4000 K) at 35 to 140 K/ps, at the stated density. Of several coolings of each, the amorphous one of lowest energy was annealed by the learned potential PET-MAD. The amorphous ones were 4 from NEP89. VASP, in r²SCAN+rVV10 without spin, then relaxed each glass's atoms at 0 K. Springs hindered gas molecules from forming while it was hot. The density is an input. So fast a quench leaves far more dangling bonds than a real film has, and the composition may really crystallise or unmix.", "cell": "Number 3 of 4. One cell's values scatter about the glass's.", "atoms_in_the_cell": {"C": 69, "H": 16, "Si": 28}, "structure": {"method": "A learned potential's quench, last relaxed in r²SCAN+rVV10 by our DFT code.", "cubic_cell_side_angstrom": 10.576, "positions_angstrom": {"C": [[6.68, 3.01, 1.59], [5.18, 8.72, 8.0], [6.69, 3.14, 4.81], [5.72, 8.56, 5.63], [9.98, 7.86, 1.76], [2.72, 9.08, 0.24], [5.35, 10.3, 1.17], [6.19, 10.42, 4.28], [4.38, 0.32, 8.84], [5.22, 9.18, 1.94], [0.61, 1.66, 10.02], [5.02, 10.13, 7.87], [8.99, 3.18, 7.75], [1.75, 7.35, 9.35], [2.65, 5.11, 6.3], [10.22, 0.81, 9.71], [8.25, 8.83, 7.07], [2.7, 5.83, 7.55], [6.38, 5.69, 3.38], [9.82, 3.73, 4.18], [8.49, 8.25, 8.26], [5.65, 2.27, 5.21], [1.26, 10.28, 1.84], [9.12, 5.7, 5.19], [6.89, 1.95, 7.33], [1.77, 4.81, 3.9], [0.67, 7.15, 7.12], [1.4, 9.23, 0.9], [8.66, 8.09, 5.88], [0.28, 4.68, 4.01], [8.81, 4.35, 5.02], [4.34, 2.44, 7.34], [3.74, 5.44, 8.5], [3.57, 1.42, 8.22], [5.54, 1.71, 6.59], [4.77, 1.83, 4.08], [0.61, 7.28, 10.23], [3.48, 4.63, 9.61], [3.31, 1.68, 0.52], [3.44, 6.57, 1.87], [2.15, 5.65, 5.15], [2.19, 3.91, 9.53], [6.11, 7.81, 4.53], [5.84, 0.94, 3.59], [2.85, 8.09, 9.76], [6.01, 6.4, 4.53], [9.62, 2.37, 3.62], [4.38, 4.48, 0.11], [1.73, 6.74, 7.97], [0.48, 8.14, 0.75], [5.73, 9.99, 5.54], [7.62, 3.29, 7.09], [5.05, 5.98, 8.25], [9.21, 8.84, 4.89], [5.52, 5.81, 5.76], [4.47, 3.08, 3.13], [2.03, 1.84, 3.4], [0.43, 2.36, 0.81], [7.7, 3.6, 5.61], [8.23, 0.53, 1.87], [8.03, 3.33, 1.15], [10.29, 6.04, 4.42], [9.26, 10.57, 9.75], [8.56, 6.64, 6.13], [5.33, 0.2, 6.61], [8.26, 9.83, 2.43], [0.63, 10.13, 3.18], [5.42, 7.96, 6.86], [5.33, 6.54, 6.89]], "H": [[9.63, 4.03, 7.5], [9.17, 9.91, 5.17], [7.06, 4.1, 7.57], [5.87, 5.43, 8.71], [4.8, 3.22, 7.96], [8.89, 3.12, 8.84], [2.98, 0.84, 7.48], [1.65, 4.19, 8.62], [9.5, 2.27, 7.42], [5.37, 4.74, 5.8], [6.74, 1.81, 8.4], [7.59, 6.36, 6.51], [0.9, 0.58, 7.31], [7.86, 9.83, 6.95], [7.58, 1.18, 7.0], [8.7, 1.96, 4.05]], "Si": [[10.24, 6.15, 2.46], [1.03, 4.19, 0.41], [3.09, 0.76, 4.55], [0.46, 1.25, 4.11], [2.4, 2.11, 9.52], [2.97, 3.23, 6.23], [1.88, 1.44, 1.66], [2.17, 9.15, 3.93], [2.85, 3.35, 3.94], [6.84, 6.45, 1.76], [6.58, 9.01, 3.19], [10.06, 5.74, 9.93], [6.49, 1.14, 1.83], [4.79, 6.18, 0.74], [4.52, 3.01, 1.18], [1.94, 5.6, 2.14], [1.06, 7.13, 5.32], [9.78, 9.04, 3.18], [1.43, 1.42, 6.19], [3.96, 0.02, 0.02], [4.62, 7.57, 9.35], [9.61, 6.82, 7.83], [8.56, 5.1, 1.07], [8.23, 8.26, 1.22], [3.5, 8.33, 2.06], [8.15, 9.24, 9.73], [6.14, 3.88, 3.19], [9.33, 2.12, 1.7]]}}, "density": {"method": "It's an input.", "g_per_cm3": 2.29}, "pressure": {"method": "The static pressure at that density, in r²SCAN+rVV10 by our DFT code.", "known_error": "It was within 1.5 GPa of VASP's in 19 films. It depends on the quench, and isn't a prediction of a deposited film's stress.", "gpa": 3.0}, "thermal_conductivity": {"method": "Calculated by the harmonic theory of Allen and Feldman, in r²SCAN+rVV10 without spin, by our plane-wave PAW DFT code. That relaxed the cell's atoms again at its volume, to 0.003 eV/Å, and found its force constants by perturbation theory, at 500 eV and the k-point (¼, ¼, ¼). They were interpolated to 4×4×4 wavevectors. The long-ranged forces of the Born charges are left out in this cell, where the filled and empty levels at that k-point, which may be a defect's, lie within 0.5 eV, and the levels there are smeared by 0.05 eV. A mode's diffusivity sums its couplings to the others by the heat flux, and we gave that sum's delta function a Gaussian's standard deviation of 1.9 meV, which is four spacings of the lower half of the modes. The modes have Bose–Einstein statistics, and the structure is frozen at every temperature. Anharmonicity, the long free paths of sound waves, any electrons' heat and a film's interfaces are left out.", "known_error": "It failed its check, and can read far too low. For 17 films of silicon nitride, silicon and carbon at room temperature, it gave a median 0.7 of the measured value, and 0.4 to 1.0 for eight in ten. It told them apart no better than one constant does. Hydrogenated silicon came out at a third of the measured value, and a bulk diamond-like carbon at under a tenth. Three carbon films read 0.8 to 1.5 at room temperature, and 0.4 to 0.9 at 100 K.", "cautions": ["Some of these results are doubtful; see the notes after them."], "at_300_k_w_per_m_k": 0.951, "along_x_y_and_z_at_300_k_w_per_m_k": [0.776, 1.01, 1.07], "by_temperature_w_per_m_k": {"100 K": 0.404, "150 K": 0.615, "200 K": 0.768, "250 K": 0.875, "300 K": 0.951, "400 K": 1.05, "500 K": 1.11, "600 K": 1.14}, "notes_on_the_results": {"cautions": ["In this cell, halving or doubling the Gaussian changes the value at 100 K by 13%."]}}, "notes_on_the_results": {"remarks": ["2 of the 6 melts ended with crystallites or stacked layers, and are left out."]}, "run_times": ["r²SCAN+rVV10 relaxation, perturbation theory and Allen–Feldman sums in our DFT code (113 atoms): 516 s on 16 vCPUs (AMD EPYC)."]}